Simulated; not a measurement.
{"formula": "Zr6CoZn", "space_group": "I4/mmm", "property": "plasma frequency and Fermi velocity", "method": {"name": "r²SCAN", "program": "The DFT code and BoltzTraP2 26.3.1", "known_error": "In our tests on 28 metals, its plasma frequencies missed the measured ones by 13% in the median and were mostly too high, most of all in the magnets Fe and FeSn, at 1.7 and 2.6 times the measured."}, "notes": ["BoltzTraP2 interpolated the bands from 739 irreducible k-points. The sums over the Fermi surface are at 300 K, without spin–orbit coupling. The plasma frequency is Drude's, unscreened. All electrons are taken to have one mean free path λ, which isn't calculated. Correlations that make electrons heavier are left out.", "These are the figures of the magnetic order that is given, and can change much with that order.", "The remaining notes are on the crystal's structure and ground state.", "r²SCAN puts the magnetic metals Cr, Fe and Co too low in energy beside many of their compounds, so one that has been made can seem unstable, most of all where that element is among its competing phases.", "r²SCAN can give a metal moments that are too large, or that the real one lacks, and can choose the wrong order."], "caution": "The crystal's structure or ground state is in some doubt; see the notes after the results.", "values": {"plasma_frequency_eV": 3.38, "rms_fermi_velocity_1e5_m_per_s": 3.33, "resistivity_times_mean_free_path_1e-16_ohm_m2": 15.1, "lowest_plasma_frequency_eV": 2.36, "highest_plasma_frequency_eV": 3.79, "resistivity_times_mean_free_path_along_best_axis_1e-16_ohm_m2": 12.2, "resistivity_times_mean_free_path_along_worst_axis_1e-16_ohm_m2": 29.7, "spin_polarisation_of_current_percent": -11}, "structure": {"cell": {"a": 4.581, "c": 15.573}, "sites": [["Zr", "4e", 0, 0, 0.25], ["Zr", "8g", 0, 0.5, 0.1086], ["Co", "2a", 0, 0, 0], ["Zn", "2b", 0, 0, 0.5]], "relaxed_in": "r²SCAN", "starting_structure": "a calculated one from the Alexandria database"}, "ground_state": {"method": "r²SCAN", "program": "dft", "energy_above_hull_meV_per_atom": 43, "magnetic_order": "ferromagnetic", "kind_of_order_is_decided_in_this_method": false}, "notes_on_the_results": {"notes": ["The plasma frequency is 3.79 eV in the ab plane and 2.36 along c, with a root mean square of 3.38.", "The resistivity times λ is 12.2 × 10⁻¹⁶ Ω m² in the ab plane and 29.7 along c, with a harmonic mean of 15.1.", "The mean plasma frequency is 2.26 eV for the majority spin and 2.52 eV for the minority spin, which add in squares. In these sums the two spins have 0.43 and 0.38 states per eV and atom, with root-mean-square velocities of 3.05 and 3.62 × 10⁵ m/s. With one relaxation time, the current's spin polarisation is 11%, in favour of the minority spin.", "The remaining notes are on the crystal's structure and ground state.", "The magnetic order is undecided, since the lowest states are too close to rank with confidence."]}, "run_times": {"this_property": ["r²SCAN single point with band energies, 7 runs (8 atoms, 576 k-points, spin-polarised): from 12 s (bands at 60 k-points) to 37 s (bands at 739 k-points) on 16 vCPUs (AMD EPYC), summing to 2.8 min.", "BoltzTraP2, band interpolation and Boltzmann transport, 4 runs (8 atoms, 18 bands): from 6 s (60 irreducible k-points) to 12 s (739 irreducible k-points) on 4 vCPUs (AMD EPYC), summing to 33 s.", "Together these used 47 vCPU-minutes."]}}